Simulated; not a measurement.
{"material": "amorphous Ta₅₂La₄₈ oxide", "family": "optical oxide films and glasses", "design": {"base": "Ta", "second": "La", "second_percent": 48, "third": null, "third_percent": 0, "fourth": null, "fourth_percent": 0}, "nominal_atomic_percent": {"La": 15.89, "O": 66.89, "Ta": 17.22}, "method": "The learned potential PET-MAD-S 1.6 cooled 6 melts of about 103 atoms (starting temperature 4200 to 4400 K) at 92 to 97 K/ps, with its pressure corrected to DFT's, to 45% of their starting temperature, and then to 300 K in a few ps. r²SCAN+rVV10 then relaxed each glass's atoms and volume at 0 K. Springs kept the hot anions from pairing. So fast a quench leaves more disorder than a real glass has, and the composition may really crystallise or unmix. VASP then calculated the cells in r²SCAN+rVV10 at one k-point, without spin. A cell counts as relaxed if no force is over 0.15 eV/Å. A learned potential proposes how the ions follow a strain or a field, and directions in which it slides are pinned. That can leave one cell's modulus a fifth too high. The moduli are Voigt's averages, an upper bound. Neighbours are counted within 1.32 times the cation's usual distance to its three nearest anions, and their means are over the cations. The mean bond length averages each kind of bond's median. The formation energy is from the elements' crystals and molecules, whose runs had their own cutoff and k-meshes, with no correction. The electrons' responses are plain r²SCAN's. The spectrum is of independent electrons on a finer mesh, with the empty bands raised by HSE06's shift. Tauc's line is fitted where α is 30,000 to 200,000 per cm, and no gap is given where it ends well below the cells' lowest transitions. The index is at 633 nm, from ε∞ in a finite field, with that spectrum's dispersion.", "check_against_measurements": {"summary": "Against measurements on dense films and bulk glasses of oxides and oxynitrides, this method's mean error, and its root-mean-square error in a change, were: density 1% low and 5% (45 cases); Young's modulus 18% low and 21% (29 cases); index 1% high and 3% (34 cases); dielectric constant κ 3% low and 37% (76 cases); Tauc gap 13% low and 23% (31 cases, and 1 with no value). Over amorphous materials of all sorts, they were 1% high and 2% for 50 bond lengths, and 1% high and 13% for 53 coordination numbers. No formation energy or thermal conductivity was compared.", "properties": {"density": {"bar": "met", "least_change_taken_as_resolved": "12%"}, "Young's modulus": {"bar": "missed, with an error in a change of 21% (23% among films), against a bar of 11% and 64% for predicting no change", "least_change_taken_as_resolved": "26%"}, "refractive index": {"bar": "missed, with an error in a change of 4.1% among films, against a bar of 3.5% and 19% for predicting no change", "least_change_taken_as_resolved": "7%"}, "dielectric constant κ": {"bar": "missed, with an error in a change of 37% (45% among films), against a bar of 15% and 90% for predicting no change", "least_change_taken_as_resolved": "57%"}, "Tauc gap": {"bar": "missed, with an error in a change of 23%, against a bar of 9% and 39% for predicting no change", "least_change_taken_as_resolved": "26%"}, "mean bond length": {"bar": "missed, with an error in a change of 2.7% among films, against a bar of 2% and 22% for predicting no change", "least_change_taken_as_resolved": "4%"}, "mean coordination number": {"bar": "missed, with an error in a change of 13% (15% among films), against a bar of 10% and 69% for predicting no change", "least_change_taken_as_resolved": "17%"}}}, "known_limit": "In the comparison with measurements, five of nine films with much La or Zr had a calculated κ of 1.6 to 1.8 times the measured one, though two of LaLuO₃ had a third too little. So a rise in κ that comes from adding either may not be real.", "density_g_per_cm3": {"mean": 7.339, "standard_error": 0.043, "cells": 6}, "youngs_modulus_gpa": {"mean": 86.98, "standard_error": 3.479, "cells": 6}, "refractive_index": {"mean": 2.081, "standard_error": 0.009, "cells": 4}, "static_dielectric_constant": {"mean": 21.546, "standard_error": 0.53, "cells": 4}, "tauc_gap_ev": {"mean": 5.083, "standard_error": 0.092, "cells": 4}, "mean_coordination": {"mean": 6.662, "standard_error": 0.061, "cells": 6}, "mean_bond_length_angstrom": {"mean": 2.269, "standard_error": 0.004, "cells": 6}, "formation_energy_ev_per_atom": {"mean": -3.437, "standard_error": 0.006, "cells": 6}, "reuss_lower_bound_on_youngs_modulus_gpa": 75.298, "neighbours": {"La": {"O": {"number": 7.724, "median_distance_angstrom": 2.512}}, "O": {"La": {"number": 1.837, "median_distance_angstrom": 2.512}, "Ta": {"number": 1.461, "median_distance_angstrom": 1.963}}, "Ta": {"O": {"number": 5.679, "median_distance_angstrom": 1.963}}}, "spectrum": {"note": "Near and below the gap it includes the defect states that so fast a quench leaves.", "photon_energy_ev": [4.1, 4.6, 5.1, 5.6, 6.1, 6.6, 7.1, 7.6, 8.1], "epsilon_2": [0.0, 0.003, 0.083, 0.546, 2.085, 4.093, 5.32, 5.288, 4.77]}, "notes_on_the_results": {"remarks": ["HSE06's highest filled and lowest empty levels at Γ, which may be a defect's, lie 4.81, 4.46, 5.24, 4.90 eV apart in the cells. It puts the six levels on each side of the gap 1.08 eV further apart, on average, than r²SCAN does.", "Tauc's line is fitted to the cells' mean r²SCAN spectrum of independent electrons, raised by that much, where α is 30,000 to 200,000 cm⁻¹. α first reaches 10,000 cm⁻¹ at 5.15 eV and 100,000 cm⁻¹ at 5.80 eV.", "The cells' own indices are 2.093, 2.098, 2.069, 2.063, and those cells' mean density is 7.362 g/cm³."]}, "run_times": ["melt and quench on the learned potential PET-MAD-S 1.6 (with VASP's single points, to correct its pressure), 6 runs (102 to 103 atoms): 7,578 to 10,361 s each on 4 vCPUs (AMD EPYC).", "r²SCAN+rVV10 relaxation in VASP, 6 runs (102 to 103 atoms): 1,055 to 4,149 s each on 16 vCPUs (AMD EPYC).", "r²SCAN response to a field in VASP, 4 runs (102 to 103 atoms): 3,507 to 4,690 s each on 16 vCPUs (AMD EPYC).", "r²SCAN+rVV10 force constants in VASP, 4 runs (102 to 103 atoms): 1,129 to 1,327 s each on 16 vCPUs (AMD EPYC).", "r²SCAN+rVV10 elastic constants in VASP, 6 runs (102 to 103 atoms): 1,438 to 5,231 s each on 16 vCPUs (AMD EPYC, Intel Xeon).", "HSE06 levels in VASP, 4 runs (102 to 103 atoms): 390 to 708 s each on 16 vCPUs (AMD EPYC, Intel Xeon).", "r²SCAN optical spectrum in VASP, 4 runs (102 to 103 atoms): 1,143 to 1,573 s each on 16 vCPUs (AMD EPYC).", "r²SCAN response to a field in VASP (again, by damped steps, as the Born charges had missed their sum rule) (103 atoms): 4,617 s on 16 vCPUs (AMD EPYC)."]}